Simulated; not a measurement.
{"formula": "PdSe2", "space_group": "Pa-3", "property": "relaxed structure and formation energy", "method": {"name": "r²SCAN", "program": "dft", "known_error": "On compounds other than oxides and halides in our tests, it missed measured formation enthalpies by 0.06 eV per atom and volumes by 1.6% on average. Its competing phases and elements may have used any of our builds. Put on one zero, their energies agreed within 0.13 meV per atom in nine of ten, but about one magnetic run in fifty ended in another state."}, "notes": ["A learned potential took the relaxation's first steps, and DFT finished it. No distortion of lower symmetry was looked for, except any that an order of spins or orbitals brings, so the crystal may be unstable against one.", "The hull is built from a list of measured and predicted phases of these elements, in the same method. Most of those were relaxed by a learned potential and then loosely by DFT, which in a few left the potential's cell as it was.", "In our tests the cohesive energies of 22 transition metals missed by 0.4 eV per atom on average, and a compound carries its elements' errors in proportion.", "The states at the Fermi level are averaged over about 0.1 eV.", "The formation energy is relative to fcc Pd (ferromagnetic in r²SCAN, unlike the real metal; the moments lower that metal by about 10 meV per Pd atom) and trigonal Se."], "values": {"formation_energy_eV_per_atom": -0.282, "energy_above_hull_meV_per_atom": 43, "cohesive_energy_eV_per_atom": 3.33, "band_gap_eV": 0.0, "states_at_fermi_level_per_eV_per_atom": 0.6, "unenhanced_sommerfeld_coefficient_mJ_per_K2_per_mol_of_atoms": 1.41, "density_g_per_cm3": 7.24, "volume_Å3_per_atom": 20.22, "magnetic_order": "none", "dimensions_of_bonding": 3, "is_polar": false, "nearest_neighbours_Å": {"Se–Se": 2.39, "Pd–Se": 2.62}, "neighbours": {"Pd": "6 Se at 2.62 Å [PdSe₆ octahedron, angles 86 to 94°]", "Se": "1 Se at 2.39 Å and 3 Pd at 2.62 Å"}, "lowest_mixture_of_other_formulas": [{"formula": "Pd3Se8", "space_group": "R-3", "share_of_atoms": 0.524, "formation_energy_eV_per_atom": -0.234, "structure_is_from": "Alexandria"}, {"formula": "Pd2Se3", "space_group": "Pmmn", "share_of_atoms": 0.476, "formation_energy_eV_per_atom": -0.341, "structure_is_from": "OQMD"}], "energy_above_that_mixture_meV_per_atom": 2}, "measured": ["Measured on PdSe2 (layered pentagonal, Pbca): band gap 0.49 eV (300 K, photoconductor spectral response).", "Measured on PdSe2 (layered pentagonal, Pbca): band gap 0.5 eV (optical transmission and reflection).", "Measured on PdSe2 (orthorhombic, Pbca): band gap 0.4 eV (polycrystal, thermal gap, p-type).", "Measured on PdSe2 (distorted pyrite-type orthorhombic, Pbca): density 6.77 g/cm³.", "Measured on PdSe2 (Pbca): volume 21.20 Å³/atom (diffraction)."], "structure": {"cell": {"a": 6.237}, "sites": [["Pd", "4a", 0, 0, 0], ["Se", "8c", 0.3893, 0.3893, 0.3893]], "relaxed_in": "r²SCAN", "before_relaxation": {"source": "a calculated one from the Materials Cloud three-dimensional crystals database, as copied in the data set Massive Atomic Diversity", "space_group": "Pa-3", "cell": {"a": 6.146}, "sites": [["Pd", "4a", 0, 0, 0], ["Se", "8c", 0.3851, 0.3851, 0.3851]]}}, "notes_on_the_results": {"notes": ["Through its 6 Se, Pd shares corners with 12 Pd (Pd–Se–Pd 115°).", "The crystal lies 43 meV per atom above another structure of this formula, a measured one (COD 1539273) in space group Pbca. That structure has a formation energy of −0.325 eV per atom and 23.1 Å³ per atom, and is listed with 12 atoms in its primitive cell. On its own mesh of k-points, that structure's gap is 0.4 eV in r²SCAN (a full calculation, which looks between those k-points, may find it up to 1 eV narrower, or closed).", "The relaxed crystal is itself among the listed phases, one built by analogy.", "No lower state came from starting with parallel or opposed spins."]}, "run_times": {"relaxation_and_ground_state": ["r²SCAN single point, 10 runs: from 6 s (12 atoms, 128 k-points, light settings) to 2.0 min (24 atoms, 64 k-points, spin-polarised, light settings) on 4 vCPUs, summing to 4.8 min.", "r²SCAN relaxation (12 atoms, 250 k-points, 5 steps): 14 s on 4 vCPUs (Intel Xeon 6975P-C).", "r²SCAN single point with band energies (12 atoms, 250 k-points, bands at 60 k-points): 23 s on 4 vCPUs (Intel Xeon 6975P-C).", "Together these used 22 vCPU-minutes."]}}